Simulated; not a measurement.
{"formula": "Ag", "space_group": "Fm-3m", "property": "lattice thermal conductivity", "of": {"temperature_K": 600}, "method": {"name": "the phonons' Boltzmann equation with three-phonon, four-phonon and isotope scattering but none by electrons, and wave-like tunnelling between branches, on forces from r²SCAN", "program": "The DFT code, phono3py 4.13 and FourPhonon 1.3, with our own scripts for the force constants", "known_error": "In our tests near 300 K, some in PBEsol, crystals that were too anharmonic for this method or had imaginary modes came out at 0.3 to 4 times the measured value."}, "notes": ["In r²SCAN the crystal has no gap, or one of under 0.1 eV. Heat that electrons carry, which is most of a good metal's, is left out, and so is their scattering of phonons. In our test, InAs, InSb and black phosphorus, whose calculated gaps are under 0.1 eV, came within 13% of their measured conductivities. Cu, TiC and θ-TaN came within 15% of the lattice's part in published calculations that have that scattering, but W was 4 times as high. Al was about 2 to 3.5 times as high as published even without it.", "The supercells' electrons are smeared by 0.2 eV, which weakens any anomaly that comes from the Fermi surface.", "Wavevectors q are in the reciprocal axes of the conventional cell."], "caution": "Some of these results are doubtful; see the notes after them.", "values": {"conductivity_W_per_m_K": null}, "structure": {"cell": {"a": 4.105}, "sites": [["Ag", "4a", 0, 0, 0]], "relaxed_in": "r²SCAN", "starting_structure": "a measured one from the Crystallography Open Database"}, "ground_state": {"method": "r²SCAN", "program": "dft", "energy_above_hull_meV_per_atom": 0, "magnetic_order": "none"}, "notes_on_the_results": {"notes": ["The conductivity isn't settled at 600 K, since in displacements as large as thermal motion's the cubic forces are 34.9% of the harmonic ones, and we trust this perturbation theory only up to 30%. The fitted force constants give no imaginary phonon.", "Its phonons' widths are on average 8.2% of their frequencies, where we trust this perturbation theory only up to 8%. Without four-phonon scattering, whose calculated rates are unsure once they are so high, the mean width would be 5.3%. The solution itself came to 1.76 W/(m K), as a mean over directions. That and the figures below may be far off, and count as no values. In our tests, crystals that were too anharmonic mostly came out at 0.4 to 0.9 times their measured conductivities, but CuI at 4 times. The force constants were fitted to the forces in 66 randomly displaced supercells.", "The heat capacity is 2.38 MJ/(m³ K). In displacements as large as classical thermal motion's, the cubic forces are 35% of the harmonic ones. The strongest bonds set that figure, which says little of a loosely held atom. Over all the modes, most of which carry little heat, the phonons' widths are on average 8.2% of their frequencies, and would be 5.3% without four-phonon scattering. Four-phonon collisions make 32% of the scattering of those that carry the heat.", "Half of the heat is carried by phonons below 79 cm⁻¹, and nine tenths below 121, in a spectrum that reaches 166. Half is carried by free paths of over 1.9 nm, in modes that hold 10.0% of the heat capacity. Half is carried by phonons that are faster than 1.8 km/s, and half by those that live longer than 0.96 ps. These medians follow whichever modes still carry the heat, so more scattering can raise them.", "By frequency, in steps of 20 cm⁻¹ from zero, the shares of the heat are 10, 12, 12, 16, 22, 16 and 8%, with 3% above 140. By branch, counted from the lowest at each wavevector, they are 27, 37 and 36%.", "These are the 8 modes with the largest shares of the heat on this mesh of 29,791 wavevectors, each with its number of equivalent wavevectors, its frequency, speed and lifetime, and their joint share: branch 3 at q = (2/31, 0, 0), ×6, 18 cm⁻¹, 3.5 km/s, 46 ps, 2.7%; branch 3 at q = (1/31, 1/31, 1/31), ×8, 18 cm⁻¹, 4.0 km/s, 24 ps, 2.6%; branch 3 at q = (3/31, 1/31, 1/31), ×24, 33 cm⁻¹, 3.8 km/s, 8.9 ps, 1.9%; branch 3 at q = (2/31, 2/31, 0), ×12, 29 cm⁻¹, 3.8 km/s, 10 ps, 1.2%; branch 3 at q = (4/31, 2/31, 0), ×24, 44 cm⁻¹, 3.6 km/s, 4.6 ps, 0.8%; branch 1 at q = (3/31, 1/31, 1/31), ×24, 15 cm⁻¹, 2.1 km/s, 13 ps, 0.8%; branch 3 at q = (3/31, 3/31, 1/31), ×24, 44 cm⁻¹, 3.7 km/s, 3.8 ps, 0.7%; branch 3 at q = (4/31, 0, 0), ×6, 37 cm⁻¹, 3.4 km/s, 15 ps, 0.6%. The modes nearest Γ also stand for the longer waves that the mesh misses, so their shares, and those of the lowest frequencies, depend on the mesh. The four-phonon rates are sampled at random, so the lifetime and share of a mode that is scattered mostly that way can be far off.", "It would be 75% higher without four-phonon scattering, the same with one isotope of each element, and 9% lower by relaxation times, which treat every collision as resisting the flow. The rise without four-phonon scattering is more than those collisions' share suggests, partly since it rests on modes with little other scattering, which are sampled coarsely. Tunnelling between modes gives 4% of it, or 0.08 W/(m K), which is left out of the shares of the heat above. Tunnelling isn't calculated again for any figure in grains, with one isotope or without four-phonon scattering. Our own correction for the longest sound waves, which phono3py's mesh samples poorly, gives 4% of the conductivity. In grains of 100 nm, whose walls scatter every phonon, it is 1.62 W/(m K), or 92% as much.", "At 600 K its phonons are strongly damped. Heat then also shifts their frequencies, which is left out, and can change the value by a third or more.", "A separate calculation of its harmonic spectrum, by frozen waves, found no imaginary mode at its own wavevectors."]}, "run_times": {"this_property": ["Drawing of randomly displaced supercells: 1 s on 4 vCPUs (AMD EPYC).", "r²SCAN single point, 64 runs: from 10 s (21 atoms, 45 k-points) to 1.7 min (29 atoms, 84 k-points) on 16 vCPUs, summing to 36 min.", "r²SCAN single point, 6 runs: from 19 s (17 atoms, 50 k-points) to 90 s (19 atoms, 45 k-points) on 4 vCPUs, summing to 6.5 min.", "phono3py and FourPhonon, phonon Boltzmann transport with three-phonon scattering and randomly sampled four-phonon processes, after a fit of force constants to given forces (1 atom, 29,791 three-phonon q-points): 5.0 min on 16 vCPUs (AMD EPYC).", "Together these used 11 vCPU-hours."]}}